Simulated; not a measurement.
{"formula": "Li6AlSb3", "space_group": "P2_1/m", "property": "Mössbauer parameters", "of": {"nucleus": "121Sb"}, "method": {"name": "r²SCAN", "program": "dft", "known_error": "In our tests its isomer shifts missed 16 measured ones by 0.5 mm/s on average, and its quadrupole couplings missed 83 measured ones of various elements, three of them Sb's, by 10% in the median."}, "notes": ["The parameters are for atoms at rest. Velocities are for the γ ray of 37.13 keV. The coupling is eQVzz, for the ground level's tabulated quadrupole moment Q of −543 mb (Stone, IAEA, INDC(NDS)-0833, 2021). A site's number counts its element's sites in the structure's order.", "The isomer shift is against InSb, from the density at the nucleus by a straight line that is fitted to the measured shifts of 16 sites. In our tests that line put InSb itself at +0.47 mm/s, and not at zero. How well it ranks similar crystals hasn't been tested.", "Spin–orbit coupling is left out, which can move the gradients at and beside Sb. In our tests it moved some heavy elements' by next to nothing, and Bi's in Bi₂Se₃ by over half.", "Where the asymmetry is near 1, the signs and Vzz's axis say little."], "caution": "The crystal's structure or ground state is in some doubt; see the notes after the results.", "values": {"sites": {"Sb1": {"isomer_shift_mm_per_s": 1.31, "quadrupole_coupling_mm_per_s": -5.04, "Vzz_1e21_V_per_m2": 11.5, "asymmetry": 0.85, "Vzz_axis": "towards a neighbouring Al"}, "Sb2": {"isomer_shift_mm_per_s": 1.12, "quadrupole_coupling_mm_per_s": -5.15, "Vzz_1e21_V_per_m2": 11.7, "asymmetry": 0.27, "Vzz_axis": "towards a neighbouring Al"}, "Sb3": {"isomer_shift_mm_per_s": 1.46, "quadrupole_coupling_mm_per_s": 6.22, "Vzz_1e21_V_per_m2": -14.2, "asymmetry": 0.52, "Vzz_axis": "along a"}}, "mean_isomer_shift_mm_per_s": 1.3}, "structure": {"cell": {"a": 8.681, "b": 4.634, "c": 10.921, "beta": 101.19}, "sites": [["Li", "2e", 0.0157, 0.25, 0.385], ["Li", "2e", 0.3622, 0.25, 0.0234], ["Li", "2e", 0.2866, 0.25, 0.6431], ["Li", "2e", 0.4264, 0.25, 0.3865], ["Li", "2e", 0.6757, 0.25, 0.1941], ["Li", "2e", 0.8907, 0.25, 0.0104], ["Al", "2e", 0.8063, 0.25, 0.7338], ["Sb", "2e", 0.101, 0.25, 0.8324], ["Sb", "2e", 0.5637, 0.25, 0.8376], ["Sb", "2e", 0.7477, 0.25, 0.4943]], "relaxed_in": "r²SCAN", "starting_structure": "a guess, made by putting other elements into another crystal's structure, and relaxing or resizing it with learned potentials"}, "ground_state": {"method": "r²SCAN", "program": "dft", "energy_above_hull_meV_per_atom": 75, "magnetic_order": "none"}, "notes_on_the_results": {"notes": ["By Löwdin's projections, Sb1's valence shell holds 1.60 s and 4.49 p electrons, of which the p orbital along the axis of Vzz holds 1.30 electrons, and the two across it 1.60 each on average; Sb2's valence shell holds 1.61 s and 4.46 p electrons, of which the p orbital along the axis of Vzz holds 1.29 electrons, and the two across it 1.59 each on average; Sb3's valence shell holds 1.58 s and 4.51 p electrons, of which the p orbital along the axis of Vzz holds 1.66 electrons, and the two across it 1.42 each on average. These counts move charge from anions to cations, so they compare only between sites with like neighbours, and to about 0.03 electron. In our tests such counts followed large changes of a gradient, but not always those of about 10%. In a few test crystals an s electron was worth about −19 mm/s of shift, and a p electron +1.", "The remaining notes are on the crystal's structure and ground state.", "The crystal's relaxation moved far from the starting structure.", "In r²SCAN, a gap as narrow as this crystal's is often half the real one, or less."]}, "run_times": {"this_property": ["r²SCAN single point with electric field gradients (20 atoms, 96 k-points): 10 s on 16 vCPUs (Intel Xeon).", "r²SCAN single point (20 atoms, 96 k-points): 16 s on 16 vCPUs (Intel Xeon).", "Together these used 6.9 vCPU-minutes."]}}